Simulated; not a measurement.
{"material": "amorphous SiO₂/largely crystalline HfO₂ with an oxide layer of 75% Ba and 25% Rb", "family": "dipole layers between amorphous silica and largely crystalline hafnia", "design": {"dopant": "Ba", "codopant": "Rb", "share": 25}, "added_cations_1e14_per_cm2": {"Ba": 5.44, "Rb": 1.81}, "method": "Learned potentials made this structure. NEP89 quenched the two films, and PET-MAD relaxed them, and then, with every mass set to 25 u, melted the middle of the stack at 5000 K, held it at 3200 K for 4.5 ps, cooled it to 1400 K in 9 ps and then to 100 K, and relaxed it. r²SCAN at 500 eV (PAW, Γ point, dipole correction) then relaxed it for up to 12 steps, towards 0.12 eV/Å. Atoms tagged 0 stayed where the potentials put them, and those tagged 2 moved as one body. The undoped stacks' and crystalline oxides' values were calculated beforehand in the DFT code, with the same PAW files. A threshold shift is the vacuum step of a blank, which is the same stack with a layer of HfO₂, less this stack's.", "check_against_measurements": "This method missed its check: for six elements, differences between mean shifts were 0.32 V off, where 0.25 was allowed and predicting no change gives 0.44. That supports a large change's direction, and not its size. The other quantities are unchecked. No measured shift was compared for Ba. No measured shift was compared for Rb.", "limits": "There is no silicon channel, gate metal or fixed charge, and the layer was put at the interface by hand. The potentials have no explicit long-range electrostatics. PET-MAD's energies favour large dipoles more than r²SCAN's do, so it probably exaggerates differences between layers. The slab's free faces can set its gap. The melt's height is fixed by an assumed volume for each oxide, which the added thickness mostly repeats.", "note": "This is one small glass. Its step scatters from glass to glass by 0.6 to 1.2 V, depending on the layer, so only the mean of many is a prediction. A state's shares are as the DFT code divides it among the atoms, and another division would give other shares.", "zero_of_the_shifts": "The blank only adds HfO₂ to HfO₂, which should shift nothing, yet its vacuum step lies 0.26 ± 0.05 V from that of the stack with no layer, for an unknown cause. So the zero of these shifts is unsure by about that much, and those from the blank were mostly more negative than the measured ones.", "threshold_shift_of_all_cells_V": {"mean": -1.419, "standard_error": 0.091, "cells": 123, "mean_from_the_stack_with_no_layer": -1.155}, "r2SCAN": {"vacuum_step_hafnia_less_silica_eV": 0.875, "slab_gap_eV": 2.666, "highest_filled_state_shares": {"O": 0.95, "Si": 0.0, "Hf": 0.05, "Ba": 0.0, "Rb": 0.0}, "lowest_empty_state_shares": {"O": 0.58, "Si": 0.25, "Hf": 0.0, "Ba": 0.08, "Rb": 0.08}, "threshold_shift_V": -2.556, "largest_force_left_eV_per_angstrom": 0.1, "dopants": {"Ba": {"effective_coordination_number": 4.51, "oxygen_bond_angstrom": 2.596, "share_of_its_oxygens_on_Si": 0.42, "share_of_its_oxygens_on_Hf": 0.58}, "Rb": {"effective_coordination_number": 4.28, "oxygen_bond_angstrom": 2.803, "share_of_its_oxygens_on_Si": 0.78, "share_of_its_oxygens_on_Hf": 0.22}}, "Si_O_Si_bridges": 45, "oxygens_on_one_Si": 6, "O_O_bonds": 0}, "structure_from_the_learned_potentials": {"cell_angstrom": [10.5, 10.5, 30.0], "elements": "O O Si O O Si O Si Si O O O Si O O O O O O O O O O Si O O O O O Si Si O Si Si O O O O Si O O O O Si Si O Si Si Si O O Si Si O Si O O O Si O O O Si O Si O O Si O O O Si O O Hf O O O Hf O Hf O O O O O O Hf O O Hf O O O O O Hf O Hf O Hf O Hf O Hf Hf O Hf Hf Hf O Hf O O Hf O O Hf O Hf O Hf O O O O O O O O Hf Hf O Hf O O O O Hf O Hf O O O Ba O Rb O O Ba Rb O Ba Ba Ba O Ba O O", "tags": "101110010000011110111100011001100101111000100010100000101101001000011010121221211211122112111121122211222212222121212122112212211112111222211212111111111111111", "positions_angstrom": [[6.468, 7.039, 11.175], [4.267, 9.809, 9.05], [1.863, 2.926, 10.799], [7.488, 10.352, 13.73], [0.675, 2.436, 11.77], [1.011, 0.326, 7.003], [6.202, 9.382, 7.13], [8.293, 8.983, 13.278], [4.406, 6.244, 7.472], [1.91, 1.123, 5.902], [3.037, 5.492, 7.862], [6.726, 3.792, 5.442], [10.164, 8.204, 6.89], [1.206, 6.421, 10.157], [9.673, 8.776, 14.004], [2.46, 9.553, 13.633], [8.906, 3.708, 11.603], [7.624, 4.59, 7.86], [2.301, 9.473, 10.849], [7.36, 7.731, 13.791], [2.404, 4.35, 11.63], [2.714, 1.523, 10.342], [8.337, 10.475, 8.12], [10.288, 6.881, 9.432], [7.386, 8.302, 9.169], [1.566, 3.733, 9.447], [8.155, 9.032, 11.655], [5.408, 3.419, 7.724], [9.9, 5.67, 8.426], [2.704, 8.753, 12.29], [6.143, 6.883, 14.542], [10.489, 1.35, 7.708], [3.357, 1.663, 6.428], [2.332, 5.996, 11.248], [8.288, 2.269, 6.789], [10.498, 4.17, 13.798], [3.937, 6.24, 10.916], [5.15, 6.351, 13.298], [7.775, 7.835, 10.641], [9.252, 4.658, 5.938], [2.946, 2.609, 7.709], [0.332, 9.541, 6.277], [4.374, 8.553, 12.118], [2.288, 4.052, 8.038], [7.985, 3.82, 6.47], [8.599, 2.178, 9.424], [7.877, 2.835, 10.704], [4.647, 9.438, 7.509], [2.795, 10.445, 9.624], [0.233, 6.815, 6.255], [1.908, 10.267, 8.227], [6.268, 4.406, 8.713], [8.918, 1.454, 8.027], [4.84, 5.424, 6.106], [7.592, 1.455, 13.327], [10.433, 8.205, 8.504], [2.114, 7.174, 12.401], [6.615, 3.782, 10.173], [7.622, 9.087, 7.784], [9.13, 6.946, 10.561], [4.16, 0.255, 6.656], [5.475, 5.844, 8.68], [9.999, 3.125, 12.732], [4.175, 7.852, 7.262], [10.364, 5.351, 6.894], [8.543, 8.26, 6.731], [1.026, 4.237, 7.037], [5.0, 7.079, 11.837], [6.85, 5.631, 15.225], [4.233, 2.712, 5.512], [7.194, 1.75, 11.728], [5.255, 3.833, 6.127], [0.423, 5.886, 18.874], [6.717, 0.758, 24.497], [6.982, 2.507, 20.402], [6.72, 4.257, 24.507], [1.466, 0.756, 24.498], [8.414, 5.859, 18.812], [2.761, 9.498, 24.129], [9.586, 7.785, 16.981], [7.021, 5.976, 20.406], [9.487, 2.506, 22.738], [5.641, 6.072, 18.924], [0.465, 2.594, 18.831], [9.468, 0.643, 16.995], [9.158, 7.758, 24.55], [6.765, 6.004, 22.546], [4.307, 4.336, 19.102], [5.6, 4.265, 20.851], [6.762, 9.507, 22.54], [1.754, 6.04, 20.406], [2.84, 4.29, 20.564], [3.215, 9.376, 18.79], [5.631, 7.78, 20.936], [6.766, 2.514, 22.544], [0.482, 9.55, 18.804], [9.594, 4.251, 19.359], [1.514, 6.002, 22.546], [2.764, 2.501, 24.132], [6.718, 7.759, 24.499], [7.064, 9.53, 20.43], [8.146, 4.241, 20.775], [8.013, 9.504, 24.124], [4.234, 9.5, 22.738], [0.1, 0.755, 23.024], [8.014, 2.504, 24.128], [4.201, 0.857, 16.906], [8.014, 6.004, 24.131], [2.762, 5.999, 24.133], [0.099, 7.754, 23.025], [3.907, 7.752, 24.556], [4.355, 0.715, 18.975], [3.912, 4.25, 24.558], [0.382, 0.781, 20.826], [5.348, 7.752, 23.028], [0.364, 7.74, 20.792], [4.236, 6.002, 22.745], [9.613, 0.794, 18.981], [1.465, 7.751, 24.501], [0.103, 4.255, 23.028], [0.358, 4.235, 20.931], [1.752, 9.514, 20.369], [9.158, 0.752, 24.549], [9.485, 9.506, 22.732], [4.13, 4.206, 17.065], [3.906, 0.746, 24.551], [1.516, 2.511, 22.544], [5.366, 7.957, 15.444], [2.904, 7.78, 20.78], [5.622, 0.736, 20.814], [4.364, 7.77, 19.38], [5.353, 4.254, 23.032], [3.15, 6.172, 18.849], [1.772, 2.458, 20.429], [5.662, 2.54, 18.874], [4.238, 2.504, 22.744], [1.512, 9.502, 22.542], [9.162, 4.253, 24.552], [5.348, 0.752, 23.026], [8.124, 7.697, 20.554], [9.618, 7.659, 19.036], [1.469, 4.254, 24.506], [8.469, 9.473, 18.918], [9.486, 6.004, 22.742], [0.619, 9.611, 16.059], [8.146, 0.815, 20.51], [3.13, 6.496, 16.117], [8.384, 2.676, 18.758], [2.907, 0.7, 20.529], [7.473, 9.356, 16.712], [5.016, 3.687, 12.539], [3.152, 2.485, 18.898], [9.396, 6.199, 14.947], [4.697, 10.332, 14.639], [6.562, 3.356, 16.596], [5.76, 9.432, 18.844], [2.254, 2.667, 16.687], [9.156, 1.897, 13.46], [6.478, 2.097, 14.266]]}, "structure_after_r2SCAN": {"cell_angstrom": [10.5, 10.5, 30.0], "elements": "O O Si O O Si O Si Si O O O Si O O O O O O O O O O Si O O O O O Si Si O Si Si O O O O Si O O O O Si Si O Si Si Si O O Si Si O Si O O O Si O O O Si O Si O O Si O O O Si O O Hf O O O Hf O Hf O O O O O O Hf O O Hf O O O O O Hf O Hf O Hf O Hf O Hf Hf O Hf Hf Hf O Hf O O Hf O O Hf O Hf O Hf O O O O O O O O Hf Hf O Hf O O O O Hf O Hf O O O Ba O Rb O O Ba Rb O Ba Ba Ba O Ba O O", "tags": "101110010000011110111100011001100101111000100010100000101101001000011010121221211211122112111121122211222212222121212122112212211112111222211212111111111111111", "positions_angstrom": [[6.474, 7.002, 11.128], [4.267, 9.809, 9.05], [1.887, 2.908, 10.778], [7.607, 10.404, 13.663], [0.679, 2.406, 11.705], [1.011, 0.326, 7.003], [6.202, 9.382, 7.13], [8.334, 9.015, 13.182], [4.406, 6.244, 7.472], [1.91, 1.123, 5.902], [3.037, 5.492, 7.862], [6.726, 3.792, 5.442], [10.164, 8.204, 6.89], [1.207, 6.401, 10.13], [9.746, 8.727, 13.8], [2.472, 9.547, 13.537], [8.952, 3.759, 11.539], [7.624, 4.59, 7.86], [2.256, 9.44, 10.785], [7.314, 7.842, 13.71], [2.443, 4.32, 11.59], [2.741, 1.507, 10.32], [8.337, 10.475, 8.12], [10.288, 6.881, 9.432], [7.386, 8.302, 9.169], [1.562, 3.71, 9.429], [8.134, 9.069, 11.566], [5.408, 3.419, 7.724], [9.9, 5.67, 8.426], [2.708, 8.729, 12.216], [6.139, 6.914, 14.442], [10.489, 1.35, 7.708], [3.357, 1.663, 6.428], [2.346, 5.968, 11.216], [8.288, 2.269, 6.789], [10.648, 4.225, 13.661], [3.933, 6.217, 10.836], [5.112, 6.384, 13.219], [7.771, 7.823, 10.63], [9.252, 4.658, 5.938], [2.946, 2.609, 7.709], [0.332, 9.541, 6.277], [4.365, 8.556, 11.971], [2.288, 4.052, 8.038], [7.985, 3.82, 6.47], [8.599, 2.178, 9.424], [7.896, 2.868, 10.7], [4.647, 9.438, 7.509], [2.794, 10.437, 9.62], [0.233, 6.815, 6.255], [1.908, 10.267, 8.227], [6.268, 4.406, 8.713], [8.918, 1.454, 8.027], [4.84, 5.424, 6.106], [7.655, 1.501, 13.322], [10.433, 8.205, 8.504], [2.142, 7.146, 12.361], [6.62, 3.794, 10.166], [7.622, 9.087, 7.784], [9.128, 6.935, 10.551], [4.16, 0.255, 6.656], [5.475, 5.844, 8.68], [10.049, 3.173, 12.664], [4.175, 7.852, 7.262], [10.364, 5.351, 6.894], [8.543, 8.26, 6.731], [1.026, 4.237, 7.037], [4.989, 7.073, 11.752], [6.915, 5.638, 14.976], [4.233, 2.712, 5.512], [7.237, 1.794, 11.728], [5.255, 3.833, 6.127], [0.396, 5.825, 18.553], [6.694, 0.694, 24.171], [6.945, 2.432, 20.089], [6.697, 4.194, 24.181], [1.443, 0.692, 24.172], [8.379, 5.765, 18.456], [2.738, 9.435, 23.803], [9.582, 7.784, 16.716], [6.992, 5.902, 20.078], [9.464, 2.442, 22.412], [5.628, 5.986, 18.575], [0.451, 2.552, 18.526], [9.563, 0.603, 16.735], [9.136, 7.694, 24.224], [6.742, 5.941, 22.22], [4.269, 4.269, 18.784], [5.578, 4.182, 20.49], [6.739, 9.444, 22.214], [1.74, 5.975, 20.091], [2.832, 4.245, 20.26], [3.172, 9.287, 18.483], [5.614, 7.719, 20.584], [6.743, 2.45, 22.218], [0.456, 9.467, 18.544], [9.571, 4.189, 19.065], [1.491, 5.938, 22.22], [2.741, 2.438, 23.805], [6.695, 7.695, 24.173], [7.016, 9.473, 20.116], [8.126, 4.18, 20.466], [7.99, 9.441, 23.798], [4.211, 9.437, 22.412], [0.077, 0.692, 22.698], [7.991, 2.44, 23.802], [3.913, 0.733, 16.621], [7.991, 5.941, 23.805], [2.74, 5.936, 23.807], [0.076, 7.691, 22.699], [3.884, 7.688, 24.23], [4.292, 0.654, 18.685], [3.889, 4.186, 24.232], [0.367, 0.732, 20.502], [5.325, 7.688, 22.702], [0.352, 7.668, 20.476], [4.213, 5.938, 22.419], [9.61, 0.742, 18.744], [1.442, 7.688, 24.175], [0.08, 4.191, 22.702], [0.354, 4.18, 20.608], [1.752, 9.428, 20.076], [9.135, 0.688, 24.223], [9.462, 9.442, 22.406], [4.136, 4.132, 16.725], [3.883, 0.683, 24.225], [1.493, 2.448, 22.218], [5.33, 7.906, 15.389], [2.906, 7.694, 20.456], [5.589, 0.668, 20.492], [4.348, 7.697, 19.036], [5.33, 4.19, 22.706], [3.124, 6.096, 18.509], [1.754, 2.418, 20.126], [5.643, 2.411, 18.524], [4.216, 2.441, 22.418], [1.489, 9.439, 22.216], [9.139, 4.189, 24.225], [5.325, 0.688, 22.7], [8.097, 7.617, 20.217], [9.594, 7.602, 18.767], [1.446, 4.191, 24.18], [8.462, 9.435, 18.65], [9.463, 5.941, 22.416], [0.777, 9.559, 15.954], [8.116, 0.76, 20.226], [3.028, 6.378, 15.811], [8.368, 2.606, 18.462], [2.882, 0.637, 20.211], [7.544, 9.434, 16.45], [5.066, 3.722, 12.705], [3.134, 2.449, 18.605], [9.431, 6.241, 14.788], [4.704, 10.313, 14.554], [6.689, 3.535, 16.477], [5.734, 9.403, 18.497], [2.182, 2.616, 16.402], [9.199, 1.999, 13.438], [6.538, 2.104, 14.268]]}, "run_times": ["melt and quench of 2 cells with the learned potential PET-MAD, 64 runs (159 atoms): 1,761 to 6,635 s each on 4 vCPUs (AMD EPYC, Intel Xeon).", "r²SCAN relaxation, 123 runs (159 atoms): 126 to 4,817 s each on 16 vCPUs (AMD EPYC, Intel Xeon).", "HSE06 single point, 4 runs (159 atoms): 655 to 1,001 s each on 16 vCPUs (Intel Xeon)."]}